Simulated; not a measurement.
{"formula": "K2LiAsF6", "space_group": "Fm-3m", "property": "refractive index and optical absorption", "method": {"name": "r²SCAN by independent particles, moved to HSE06's gap, without excitons, local fields, phonons or spin–orbit coupling", "program": "dft", "known_error": "In our tests on 54 crystals with direct gaps over 1.2 eV, it missed the refractive index measured below the gap by 3% on average, while Abbe numbers were about a quarter too high, and absorption near the edge was often only half the measured."}, "notes": ["The onsets rest on HSE06's gap, which is too narrow in such halides, and leave out excitons, which lower a real edge and so take back part of that error. In our tests on five, that gap lay from 1.5 eV under the measured edge of absorption to 0.3 above it.", "The remaining notes are on the crystal's structure and ground state.", "The gap of a halide in r²SCAN is typically 25 to 35% too narrow, by our tests."], "values": {"refractive_index_at_long_wavelengths": 1.59, "electronic_permittivity": 2.54, "refractive_index_at_589_nm": 1.61, "abbe_number": 40, "onset_of_direct_absorption_at_1_per_μm_eV": 6.3, "onset_above_band_gap_eV": 0.33, "onset_of_direct_absorption_at_10_per_μm_eV": 6.31, "direct_absorption_at_589_nm_per_μm": 0, "efficiency_of_an_ideal_solar_cell_0.5_μm_thick_by_direct_absorption_percent": 0.0}, "structure": {"cell": {"a": 8.173}, "sites": [["K", "8c", 0.25, 0.25, 0.25], ["Li", "4a", 0, 0, 0], ["As", "4b", 0.5, 0.5, 0.5], ["F", "24e", 0.2492, 0, 0]], "relaxed_in": "r²SCAN", "starting_structure": "a calculated one from the Open Quantum Materials Database"}, "ground_state": {"method": "r²SCAN", "program": "dft", "energy_above_hull_meV_per_atom": 76, "magnetic_order": "none"}, "notes_on_the_results": {"notes": ["Every transition is moved up by 0.99 eV, which makes the least direct gap 6.30 eV, as in HSE06. The band gap in HSE06 is 5.98 eV, and without phonons nothing is absorbed between the two.", "The transition across r²SCAN's least direct gap, at L, is allowed: its Kane energy 2|p|²/m is 1.55 eV, as a mean over polarisations.", "Up to 13 eV, the mean ε₂, smoothed by 0.1 eV, has peaks of 6.2 at 6.7 eV, 2.2 at 9.2 eV and 3.1 at 10.3 eV.", "Spin–orbit coupling, which is left out, narrows the band gap by 0.13 eV, but hardly changes the least direct one.", "The remaining notes are on the crystal's structure and ground state.", "The crystal's relaxation began in space group I4/m with 10 atoms in the primitive cell, and ended within 0.03 Å of the higher symmetry of space group Fm-3m."]}, "run_times": {"this_property": ["HSE06 single point with band energies (10 atoms, 4×4×4 k-mesh, bands at 2 k-points): 10 s on 16 vCPUs (Intel Xeon).", "r²SCAN single point with independent-particle optics (10 atoms, 5×5×5 k-mesh, 70 bands, k·p interpolation between the k-points): 25 s on 4 vCPUs (Intel Xeon).", "r²SCAN single point with independent-particle optics (10 atoms, 5×5×5 k-mesh, 1 k-point for the optics, 20 empty bands): 11 s on 4 vCPUs (Intel Xeon).", "Together these used 5.1 vCPU-minutes."]}}